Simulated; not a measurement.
{"formula": "Mg2Cu6Al5", "space_group": "Pm-3", "property": "Bader charges", "method": {"name": "r²SCAN, with Bader's analysis of the density", "program": "our DFT code", "known_error": "In our tests on over 100 crystals, our DFT code's and VASP's mean charges of an element differed by 0.01 e in the median, and by about 0.3 e at most, in perchlorates, where our DFT code's match a calculation with all the electrons."}, "notes": ["Sites are numbered by element in the order of the structure's list, and are given only where an element's atoms differ by 0.05 e or more.", "A Bader charge is not an oxidation state: in a salt it's usually smaller, and in an alloy it also counts how the atoms share the space.", "Our own script averages the atoms' charges, and gives any maximum of the density on a bond between two like atoms of a non-metal or metalloid to those atoms.", "Electrons between the atoms, as in an electride, count as an atom's unless the density has a maximum there."], "values": {"mean_charges_e": {"Mg": 1.6, "Cu": -1.55, "Al": 1.22}, "charges_of_unlike_sites_e": {"Cu1": -1.35, "Cu2": -1.65, "Al1": 1.84, "Al2": 1.01, "Al3": 1.3}, "mean_basin_volumes_Å3": {"Mg": 6.0, "Cu": 19.9, "Al": 10.5}}, "structure": {"cell": {"a": 8.194}, "sites": [["Mg", "6f", 0.3208, 0, 0.5], ["Cu", "6e", 0.2274, 0, 0], ["Cu", "12k", 0.5, 0.2452, 0.3348], ["Al", "1b", 0.5, 0.5, 0.5], ["Al", "6g", 0.1666, 0.5, 0], ["Al", "8i", 0.2179, 0.2179, 0.2179]], "relaxed_in": "r²SCAN", "starting_structure": "a calculated one from the Materials Project"}, "ground_state": {"method": "r²SCAN", "program": "our DFT code", "energy_above_hull_meV_per_atom": 0, "magnetic_order": "none"}, "run_times": {"this_property": ["Our DFT code, r²SCAN single point with Bader charges (39 atoms, 250 k-points): 67 s on 16 vCPUs (AMD EPYC)."]}}